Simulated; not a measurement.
{"formula": "C", "space_group": "Fd-3m", "property": "the elastic constants, and the bulk, shear and Young's moduli", "method": {"name": "small strains, starting from the crystal as relaxed in BLYP", "program": "our DFT code", "run_in": "BLYP", "as_run": ["Our DFT code strained the relaxed crystal, in BLYP."], "in_general": "The cell is strained slightly along each independent direction, its atoms are relaxed, and the elastic constants are read from the stresses, in the ground state's own method and magnetic order. The moduli are Hill's means for a dense polycrystal at 0 K. They say how a perfect crystal gives at first, and nothing of when it yields or breaks. Our DFT code, VASP or ABINIT gives the forces and stresses, and our own scripts fit the constants to them. Outside our DFT code they also relax the atoms, and they correct VASP's stress for its cutoff."}, "notes": ["Our DFT code strained the relaxed crystal, in BLYP."], "structure": {"origin_choice": 2, "cell": {"a": 3.597}, "sites": [["C", "8a", 0.125, 0.125, 0.125]], "relaxed_in": "BLYP", "starting_structure": "a measured one from the Crystallography Open Database"}, "values": {"bulk_modulus_in_GPa": 407, "shear_modulus_in_GPa": 502, "Young's_modulus_in_GPa": 1067}, "notes_on_the_results": {"notes": ["Elastic constants in GPa (atoms relaxed under strains of about 1%): C₁₁ = 1024, C₁₂ = 98.9, C₄₄ = 529.", "A polycrystal, by Hill's mean: bulk modulus 407 GPa, shear modulus 502 GPa, Young's modulus 1067 GPa, Poisson's ratio 0.06."]}, "run_times": {"this_calculation": ["Our DFT code, BLYP relaxation in a fixed cell for the elastic constants, 2 runs (2 atoms, 12×12×12 k-mesh): 2 s (3 steps) and 3 s (2 steps) on 4 vCPUs (Intel Xeon)."]}}